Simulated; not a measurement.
{"material": "amorphous Zr₃₅Si₃₃Ti₃₂ oxide", "family": "amorphous high-κ oxides", "design": {"base": "Ti", "second": "Zr", "second_percent": 35, "third": "Si", "third_percent": 33, "fourth": null, "fourth_percent": 0, "nitrogen": 0}, "nominal_atomic_percent": {"O": 66.67, "Si": 11.0, "Ti": 10.67, "Zr": 11.67}, "method": "One cell of this glass, which learned potentials quenched from the melt and DFT then relaxed. One cell's values scatter about the glass's. Springs kept the hot anions from pairing. So fast a quench leaves more disorder than a real glass has, and the composition may really crystallise or unmix. VASP then calculated the cells in r²SCAN+rVV10 at one k-point, without spin. A cell counts as relaxed if no force is over 0.15 eV/Å. A learned potential proposes how the ions follow a strain or a field, and directions in which it slides are pinned. That can leave one cell's modulus a fifth too high. The moduli are Voigt's averages, an upper bound. Neighbours are counted within 1.32 times the cation's usual distance to its three nearest anions, and their means are over the cations. The mean bond length averages each kind of bond's median. The formation energy is from the elements' crystals and molecules, whose runs had their own cutoff and k-meshes, with no correction. The electrons' responses are plain r²SCAN's. The spectrum is of independent electrons on a finer mesh, with the empty bands raised by HSE06's shift. Tauc's line is fitted where α is 30,000 to 200,000 per cm, and no gap is given where it ends well below the cells' lowest transitions. The index is at 633 nm, from ε∞ in a finite field, with that spectrum's dispersion.", "check_against_measurements": {"summary": "Against measurements on dense films and bulk glasses of oxides and oxynitrides, this method's mean error, and its root-mean-square error in a change, were: density 1% low and 5% (45 cases); Young's modulus 18% low and 21% (29 cases); index 1% high and 3% (34 cases); dielectric constant κ 3% low and 37% (76 cases); Tauc gap 13% low and 23% (31 cases, and 1 with no value). Over amorphous materials of all sorts, they were 1% high and 2% for 50 bond lengths, and 1% high and 13% for 53 coordination numbers. No formation energy or thermal conductivity was compared.", "properties": {"density": {"bar": "met", "least_change_taken_as_resolved": "12%"}, "Young's modulus": {"bar": "missed, with an error in a change of 21% (23% among films), against a bar of 11% and 64% for predicting no change", "least_change_taken_as_resolved": "26%"}, "refractive index": {"bar": "missed, with an error in a change of 4.1% among films, against a bar of 3.5% and 19% for predicting no change", "least_change_taken_as_resolved": "7%"}, "dielectric constant κ": {"bar": "missed, with an error in a change of 37% (45% among films), against a bar of 15% and 90% for predicting no change", "least_change_taken_as_resolved": "57%"}, "Tauc gap": {"bar": "missed, with an error in a change of 23%, against a bar of 9% and 39% for predicting no change", "least_change_taken_as_resolved": "26%"}, "mean bond length": {"bar": "missed, with an error in a change of 2.7% among films, against a bar of 2% and 22% for predicting no change", "least_change_taken_as_resolved": "4%"}, "mean coordination number": {"bar": "missed, with an error in a change of 13% (15% among films), against a bar of 10% and 69% for predicting no change", "least_change_taken_as_resolved": "17%"}}}, "known_limit": "In the comparison with measurements, five of nine films with much La or Zr had a calculated κ of 1.6 to 1.8 times the measured one, though two of LaLuO₃ had a third too little. So a rise in κ that comes from adding either may not be real.", "atoms_in_the_cell": {"O": 64, "Si": 11, "Ti": 10, "Zr": 11}, "density_g_per_cm3": 3.905, "youngs_modulus_gpa": 115.514, "mean_coordination": 5.375, "mean_bond_length_angstrom": 1.936, "formation_energy_ev_per_atom": -3.287, "bulk_modulus_gpa": 87.474, "shear_modulus_gpa": 45.126, "failures": [], "structure_from_the_learned_potential": {"cubic_cell_side_angstrom": 10.624, "positions_angstrom": {"O": [[9.571, 3.406, 2.556], [5.919, 4.376, 10.159], [3.273, 7.183, 5.33], [9.553, 7.448, 5.432], [9.93, 4.666, 6.05], [7.115, 9.032, 9.298], [4.612, 9.23, 10.097], [5.406, 9.925, 1.674], [8.04, 9.795, 0.94], [3.349, 2.426, 0.677], [9.061, 5.703, 3.854], [3.516, 4.757, 9.579], [5.658, 2.776, 5.811], [7.467, 4.948, 2.071], [6.005, 0.715, 7.519], [5.754, 0.418, 4.831], [0.35, 2.03, 0.773], [2.178, 2.144, 8.609], [3.705, 3.143, 4.445], [1.072, 6.154, 4.805], [5.985, 6.091, 4.533], [4.021, 5.131, 6.487], [0.885, 5.337, 7.958], [4.953, 6.581, 0.498], [2.051, 8.25, 9.783], [8.66, 5.651, 8.793], [7.502, 2.902, 7.751], [2.504, 10.481, 1.13], [4.365, 1.238, 2.689], [4.592, 1.121, 9.723], [10.093, 4.623, 0.335], [7.579, 3.461, 4.24], [5.226, 3.765, 2.488], [10.011, 3.51, 8.487], [1.401, 7.812, 1.812], [1.405, 4.07, 2.014], [6.764, 7.451, 2.399], [4.232, 7.814, 2.905], [0.263, 2.219, 6.715], [0.223, 10.307, 8.111], [2.901, 9.913, 7.975], [8.827, 0.963, 8.922], [2.71, 1.322, 5.919], [3.336, 5.419, 2.86], [2.833, 9.815, 4.164], [8.24, 9.914, 6.254], [0.74, 10.479, 5.532], [9.892, 0.193, 2.554], [9.216, 8.284, 8.263], [7.356, 1.104, 2.742], [0.132, 9.665, 0.336], [5.299, 8.961, 7.285], [5.67, 6.388, 8.529], [3.336, 7.145, 7.835], [7.519, 6.897, 10.455], [10.531, 7.116, 10.335], [1.173, 7.937, 7.115], [7.215, 7.146, 6.656], [5.868, 8.586, 4.955], [1.634, 1.359, 3.306], [8.126, 9.291, 3.577], [8.218, 2.981, 10.291], [4.692, 2.94, 7.942], [1.871, 4.05, 6.333]], "Si": [[0.326, 3.859, 7.083], [1.986, 0.491, 4.663], [8.302, 10.451, 2.455], [10.118, 5.95, 5.105], [0.939, 8.218, 0.326], [0.056, 3.521, 1.391], [8.425, 4.299, 3.221], [8.686, 2.559, 8.829], [2.317, 8.378, 8.201], [6.074, 2.339, 7.303], [4.907, 5.602, 9.786]], "Ti": [[2.322, 6.058, 6.515], [1.356, 0.97, 7.374], [6.472, 10.004, 6.183], [3.638, 3.285, 6.164], [3.574, 2.86, 9.501], [7.601, 7.291, 8.499], [10.355, 5.584, 9.379], [4.111, 0.531, 0.881], [4.681, 10.159, 8.625], [0.788, 0.544, 1.681]], "Zr": [[6.269, 8.39, 0.528], [2.463, 7.105, 3.381], [9.067, 9.825, 9.661], [10.127, 9.16, 6.55], [7.734, 4.847, 0.086], [5.362, 5.876, 2.623], [3.173, 3.268, 2.526], [4.742, 9.734, 3.55], [6.026, 2.266, 3.762], [5.146, 6.956, 6.461], [7.562, 7.535, 4.308]]}}, "structure_relaxed_by_dft": {"cubic_cell_side_angstrom": 10.618, "positions_angstrom": {"O": [[9.569, 3.401, 2.551], [5.885, 4.338, 10.137], [3.28, 7.187, 5.335], [9.55, 7.442, 5.419], [9.923, 4.668, 6.058], [7.138, 9.004, 9.275], [4.641, 9.123, 9.995], [5.379, 9.924, 1.623], [8.036, 9.778, 0.931], [3.348, 2.461, 0.691], [9.063, 5.692, 3.845], [3.491, 4.759, 9.551], [5.65, 2.77, 5.811], [7.455, 4.941, 2.069], [6.014, 0.717, 7.522], [5.766, 0.418, 4.822], [0.367, 2.054, 0.76], [2.179, 2.133, 8.62], [3.681, 3.137, 4.457], [1.078, 6.146, 4.804], [5.99, 6.089, 4.534], [4.019, 5.126, 6.478], [0.877, 5.341, 7.97], [4.949, 6.555, 0.494], [2.045, 8.234, 9.79], [8.65, 5.629, 8.774], [7.494, 2.92, 7.76], [2.507, 10.489, 1.136], [4.361, 1.245, 2.703], [4.569, 1.103, 9.738], [10.071, 4.635, 0.331], [7.582, 3.451, 4.246], [5.219, 3.766, 2.499], [10.003, 3.496, 8.496], [1.393, 7.831, 1.83], [1.402, 4.111, 2.011], [6.767, 7.459, 2.397], [4.239, 7.817, 2.892], [0.263, 2.21, 6.722], [0.226, 10.286, 8.11], [2.887, 9.897, 7.967], [8.808, 0.948, 8.896], [2.712, 1.323, 5.937], [3.341, 5.421, 2.89], [2.867, 9.823, 4.168], [8.238, 9.889, 6.254], [0.751, 10.454, 5.524], [9.879, 0.23, 2.533], [9.237, 8.255, 8.25], [7.323, 1.105, 2.7], [0.144, 9.684, 0.339], [5.286, 8.963, 7.259], [5.671, 6.369, 8.508], [3.338, 7.125, 7.844], [7.506, 6.87, 10.437], [10.488, 7.145, 10.348], [1.178, 7.912, 7.11], [7.219, 7.158, 6.641], [5.866, 8.579, 4.945], [1.631, 1.365, 3.316], [8.126, 9.305, 3.573], [8.21, 2.957, 10.304], [4.683, 2.931, 7.941], [1.868, 4.05, 6.355]], "Si": [[0.318, 3.852, 7.094], [1.997, 0.492, 4.671], [8.292, 10.455, 2.437], [10.115, 5.941, 5.096], [0.931, 8.226, 0.341], [0.06, 3.542, 1.387], [8.418, 4.29, 3.216], [8.679, 2.547, 8.835], [2.314, 8.36, 8.207], [6.073, 2.342, 7.305], [4.893, 5.593, 9.765]], "Ti": [[2.322, 6.058, 6.521], [1.359, 0.966, 7.389], [6.467, 9.999, 6.174], [3.639, 3.288, 6.177], [3.576, 2.864, 9.51], [7.611, 7.28, 8.477], [10.339, 5.612, 9.376], [4.102, 0.578, 0.91], [4.668, 10.151, 8.61], [0.793, 0.567, 1.677]], "Zr": [[6.272, 8.37, 0.517], [2.468, 7.113, 3.39], [9.08, 9.807, 9.648], [10.124, 9.144, 6.541], [7.703, 4.824, 0.081], [5.368, 5.878, 2.627], [3.159, 3.296, 2.549], [4.764, 9.727, 3.528], [6.026, 2.273, 3.762], [5.145, 6.954, 6.446], [7.57, 7.547, 4.315]]}}, "run_times": ["melt and quench on the learned potential PET-MAD-S 1.6 (with VASP's single points, to correct its pressure), 6 runs (96 to 102 atoms): 5,176 to 7,459 s each on 4 vCPUs (AMD EPYC, Intel Xeon).", "r²SCAN+rVV10 relaxation in VASP, 6 runs (96 to 102 atoms): 293 to 1,981 s each on 16 vCPUs (AMD EPYC, Intel Xeon).", "r²SCAN response to a field in VASP, 4 runs (96 to 102 atoms): 1,771 to 2,439 s each on 16 vCPUs (AMD EPYC, Intel Xeon).", "r²SCAN+rVV10 force constants in VASP, 4 runs (96 to 102 atoms): 723 to 1,022 s each on 16 vCPUs (AMD EPYC, Intel Xeon).", "r²SCAN+rVV10 elastic constants in VASP, 6 runs (96 to 102 atoms): 764 to 1,335 s each on 16 vCPUs (AMD EPYC).", "HSE06 levels in VASP, 4 runs (96 to 102 atoms): 257 to 330 s each on 16 vCPUs (AMD EPYC).", "r²SCAN optical spectrum in VASP, 4 runs (96 to 102 atoms): 712 to 1,220 s each on 16 vCPUs (AMD EPYC, Intel Xeon)."]}